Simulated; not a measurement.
{"formula": "Ni2HfSn", "space_group": "Fm-3m", "property": "surface energy and work function", "of": {"face": "(1 0 0)", "termination": "half a plane of Ni, with HfSn at 1.56 Å beneath it as cut"}, "method": {"name": "r²SCAN on a slab", "program": "dft", "known_error": "In our r²SCAN tests, work functions were 0.2 eV too low on average and up to 0.7 (37 faces of 16 crystals), and five elements' mean surface energies within 21% of measurement; compounds' are untested."}, "notes": ["The slab has no spin, so any moment that Ni would take up at the face is left out.", "The surface stress is rough: in our test on one face of a metal, it went from 0.8 to 1.9 N/m with the mesh and the thickness.", "The cut leaves half of one plane on each side, and a face that ends in a whole plane can have very different values.", "The cut breaks 20.6 Ni–Hf (2.70 Å), 20.6 Ni–Ni (3.11 Å), 20.6 Ni–Sn (2.70 Å) and 10.3 Hf–Sn (3.11 Å) bonds per nm², for the two new faces together.", "The slab is bare and stoichiometric. A learned potential (PET-OMat) chose its cut and starting positions, from which r²SCAN relaxed it. A reconstruction may have been missed, and no other thickness was tried.", "The values leave out spin–orbit coupling.", "The remaining notes are on the crystal's structure and ground state.", "A real form can lie above another if it is made at high pressure or temperature. DFT can also misrank two forms, as r²SCAN puts rutile above anatase, and hcp Co above bcc."], "values": {"surface_energy_J_per_m2": 2.06, "work_function_eV": 4.28, "tensile_surface_stress_averaged_over_directions_N_per_m": 1.4, "outer_atoms_move_out_from_slab_middle_A": {"Ni": -0.32}}, "structure": {"cell": {"a": 6.227}, "sites": [["Ni", "8c", 0.25, 0.25, 0.25], ["Hf", "4a", 0, 0, 0], ["Sn", "4b", 0.5, 0.5, 0.5]], "relaxed_in": "r²SCAN", "starting_structure": "a measured one from the Crystallography Open Database", "slab": {"atoms": 40, "thickness_A": 15.6, "surface_cell": {"a": 6.23, "b": 6.23, "gamma": 90.0}}}, "ground_state": {"method": "r²SCAN", "program": "dft", "energy_above_hull_meV_per_atom": 71, "magnetic_order": "none"}, "notes_on_the_results": {"notes": ["Another cut of this face gives 2.0 J/m², as the mean of its two sides.", "The remaining notes are on the crystal's structure and ground state.", "Another structure of this formula, one from OQMD in space group P6_3/mmc, lies 25 meV per atom below the crystal."]}, "run_times": {"this_property": ["The learned potential PET-OMat, first guess at the structure, which DFT may not use (4 atoms): 8 s on 4 vCPUs (Intel Xeon).", "The learned potential PET-OMat, screening and relaxations of candidate slabs, 3 runs (at most 112 atoms): from 26 s (1 face) to 2.0 min (8 faces) on 16 vCPUs (AMD EPYC), summing to 3.1 min.", "r²SCAN relaxation in a fixed cell, 5 runs (cell with vacuum): from 21 s (20 atoms, 81 k-points, 4 steps) to 78 s (32 atoms, 45 k-points, 5 steps) on 16 vCPUs (AMD EPYC), summing to 4.0 min.", "r²SCAN single point, 6 runs: from 25 s (16 atoms, 169 k-points, cell with vacuum) to 74 s (40 atoms, 81 k-points, cell with vacuum) on 16 vCPUs (AMD EPYC), summing to 5.7 min.", "r²SCAN single point, 4 runs: from 21 s (4 atoms, 3,211 k-points) to 41 s (4 atoms, 3,510 k-points) on 4 vCPUs (AMD EPYC), summing to 2.0 min.", "Together these used 3.6 vCPU-hours.", "These runs were for 5 cuts of its faces together."]}}